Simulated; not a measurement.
{"formula": "Cu4TiTe4", "space_group": "I-42m", "property": "elastic stiffness", "method": {"name": "r²SCAN, from the stresses under strains of about 1% with the atoms relaxed, at 0 K", "program": "dft", "known_error": "In our tests of r²SCAN on semiconductors and insulators without moments, the bulk modulus was typically 6% from the measured one (167 crystals), and the shear modulus 4%, mostly too high (57)."}, "notes": ["The constants are the independent ones, in Voigt's notation, with x along a and y in the plane of a and b.", "The first three moduli are a polycrystal's, as Hill's means of Reuss's and Voigt's bounds, and they give the sound speeds and the Debye temperature. The hydrostatic bulk modulus is a single crystal's, in the limit of zero pressure. The minimum conductivity is Cahill's estimate of what vibrations alone would carry in the same solid fully disordered, at high temperature, and isn't the crystal's.", "An elastically stable crystal can still have unstable vibrations.", "The values leave out spin–orbit coupling.", "The remaining notes are on the crystal's structure and ground state.", "r²SCAN puts Cu's and Ag's filled d levels too high, so such a compound's gap is typically 0.6 to 1.1 eV too narrow, and can close."], "values": {"bulk_modulus_GPa": 56.9, "shear_modulus_GPa": 28.5, "young_modulus_GPa": 73.2, "poisson_ratio": 0.29, "elastically_stable": true, "elastic_constants_GPa": {"C11": 82.7, "C12": 41.4, "C13": 43.8, "C33": 89.9, "C44": 33.4, "C66": 38.0}, "density_g_per_cm3": 6.31, "hydrostatic_bulk_modulus_GPa": 56.8, "bulk_modulus_bounds_GPa": [56.8, 57.0], "shear_modulus_bounds_GPa": [27.6, 29.4], "universal_anisotropy_index": 0.33, "bulk_over_shear_modulus": 2.0, "young_moduli_along_x_y_z_GPa": [54.8, 54.8, 59.0], "linear_compressibilities_along_x_y_z_per_TPa": [6.3, 6.3, 4.99], "longitudinal_sound_speed_km_per_s": 3.88, "transverse_sound_speed_km_per_s": 2.13, "mean_sound_speed_km_per_s": 2.37, "debye_temperature_K": 245, "minimum_lattice_thermal_conductivity_W_per_m_K": 0.55}, "structure": {"cell": {"a": 5.959, "c": 12.052}, "sites": [["Cu", "4c", 0, 0.5, 0], ["Cu", "4e", 0, 0, 0.2367], ["Ti", "2a", 0, 0, 0], ["Te", "8i", 0.2426, 0.2426, 0.3745]], "relaxed_in": "r²SCAN", "starting_structure": "a calculated one, made by putting other elements into a structure from the Materials Project or the Crystallography Open Database and relaxing it with the learned potential PET-OMat"}, "ground_state": {"method": "r²SCAN", "program": "dft", "energy_above_hull_meV_per_atom": 0, "magnetic_order": "none"}, "run_times": {"this_property": ["r²SCAN relaxation in a fixed cell for the elastic constants, 3 runs (9 atoms, 5×5×5 k-mesh, 4 steps): 14 to 28 s each on 16 vCPUs (AMD EPYC), summing to 60 s.", "r²SCAN relaxation in a fixed cell for the elastic constants, 2 runs (9 atoms, 5×5×5 k-mesh): 27 s (3 steps) and 33 s (4 steps) on 4 vCPUs (AMD EPYC).", "Together these used 20 vCPU-minutes."]}}